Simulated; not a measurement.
{"formula": "Ag6ZrF12", "space_group": "R-3", "property": "plasma frequency and Fermi velocity", "method": {"name": "r²SCAN", "program": "The DFT code and BoltzTraP2 26.3.1", "known_error": "In our tests on 28 metals, its plasma frequencies missed the measured ones by 13% in the median and were mostly too high, most of all in the magnets Fe and FeSn, at 1.7 and 2.6 times the measured."}, "notes": ["BoltzTraP2 interpolated the bands from 376 irreducible k-points. The sums over the Fermi surface are at 300 K, without spin–orbit coupling. The plasma frequency is Drude's, unscreened. All electrons are taken to have one mean free path λ, which isn't calculated. Correlations that make electrons heavier are left out.", "These are the figures of the magnetic order that is given, and can change much with that order.", "The remaining notes are on the crystal's structure and ground state.", "Without a U, r²SCAN can turn an insulating oxide or halide with moments into a metal.", "r²SCAN can give a metal moments that are too large, or that the real one lacks, and can choose the wrong order."], "values": {"plasma_frequency_eV": 0.51, "rms_fermi_velocity_1e5_m_per_s": 0.54, "resistivity_times_mean_free_path_1e-16_ohm_m2": 108, "lowest_plasma_frequency_eV": 0.36, "highest_plasma_frequency_eV": 0.57, "resistivity_times_mean_free_path_along_best_axis_1e-16_ohm_m2": 89.3, "resistivity_times_mean_free_path_along_worst_axis_1e-16_ohm_m2": 190, "spin_polarisation_of_current_percent": -100}, "structure": {"cell": {"a": 10.207, "c": 9.678}, "sites": [["Ag", "18f", 0.037, 0.246, 0.6445], ["Zr", "3a", 0, 0, 0], ["F", "18f", 0.0168, 0.2308, 0.3969], ["F", "18f", 0.0473, 0.182, 0.8832]], "relaxed_in": "r²SCAN", "starting_structure": "a calculated one from the Alexandria database"}, "ground_state": {"method": "r²SCAN", "program": "dft", "energy_above_hull_meV_per_atom": 31, "magnetic_order": "ferromagnetic"}, "notes_on_the_results": {"notes": ["The plasma frequency is 0.57 eV in the ab plane and 0.36 along c, with a root mean square of 0.51.", "The resistivity times λ is 89.3 × 10⁻¹⁶ Ω m² in the ab plane and 190 along c, with a harmonic mean of 108.", "The mean plasma frequency is 0.00 eV for the majority spin and 0.51 eV for the minority spin, which add in squares. In these sums the two spins have 0.00 and 0.53 states per eV and atom. With one relaxation time, the current's spin polarisation is 100%, in favour of the minority spin.", "The remaining notes are on the crystal's structure and ground state.", "The ground state's Fermi level lies about 0.3 eV below a gap of about 1.7 eV, with 2 holes between them for every 19 atoms."]}, "run_times": {"this_property": ["r²SCAN single point with band energies, 5 runs (19 atoms, 324 k-points, spin-polarised): from 39 s (bands at 50 k-points) to 77 s (bands at 320 k-points) on 16 vCPUs (AMD EPYC), summing to 5.2 min.", "BoltzTraP2, band interpolation and Boltzmann transport, 3 runs (19 atoms, 9 bands): from 4 s (50 irreducible k-points) to 9 s (376 irreducible k-points) on 4 vCPUs, summing to 20 s.", "Together these used 84 vCPU-minutes."]}}